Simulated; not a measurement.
{"formula": "Tl2Ce2USe6", "space_group": "C2/m", "property": "a calculation that gave no result", "of": {"calculation": "a calculation of field gradients", "settings": {"element": "Se", "spin_orbit": false}}, "method": {"name": "a calculation of field gradients, for the crystal as relaxed in r²SCAN+rVV10", "program": "dft"}, "notes": ["The remaining notes are on the crystal's structure and ground state.", "r²SCAN leaves the 4f electron of trivalent Ce at the Fermi level, which can make an insulator a metal. A partly filled 4f shell has several states in r²SCAN, and a calculation can end in one that is up to 0.1 eV per atom above the lowest.", "A partly filled 5f shell has several states in r²SCAN, and a calculation can end in one that is up to 0.1 eV per atom above the lowest, with another gap and another ranking of the magnetic orders.", "The ground state's moments on uranium are the spins alone, without the orbital moments that spin–orbit coupling brings. The real moments on uranium, and their order, may be quite different, or they may vanish.", "r²SCAN puts the filled 5f levels of uranium too high and the empty ones too low, so the real gap may be much wider than r²SCAN's.", "r²SCAN+rVV10 can choose the wrong magnetic order, or give one to a crystal that really has none."], "caution": "The crystal's structure or ground state is in some doubt; see the notes after the results.", "structure": {"cell": {"a": 7.432, "b": 12.868, "c": 7.969, "beta": 108.5}, "sites": [["Tl", "4g", 0, 0.1697, 0], ["Ce", "4h", 0, 0.3334, 0.5], ["U", "2c", 0, 0, 0.5], ["Se", "4i", 0.2464, 0, 0.2904], ["Se", "8j", 0.2301, 0.1611, 0.7077]], "relaxed_in": "r²SCAN+rVV10", "starting_structure": "a calculated one from the Alexandria database"}, "ground_state": {"method": "r²SCAN+rVV10", "program": "dft", "energy_above_hull_meV_per_atom": 50, "magnetic_order": "antiferromagnetic"}, "notes_on_the_results": {"notes": ["The electrons settled in another state when they were calculated again.", "The remaining notes are on the crystal's structure and ground state.", "In its magnetic order, a distortion strains the crystal by up to 0.3%, which is averaged out in the structure that is given.", "The ground state's band edges weren't searched for again with spin–orbit coupling, so its gap with that may be too wide."]}, "run_times": {"this_calculation": ["r²SCAN+rVV10 single point with electric field gradients, with its SCF unconverged, 6 runs (22 atoms, 60 k-points, spin-polarised): 15 to 34 min each on 16 vCPUs (Intel Xeon), summing to 2.5 h.", "r²SCAN+rVV10 single point with electric field gradients, 3 runs (22 atoms, 60 k-points, spin-polarised): 35 to 63 min each on 32 vCPUs (Intel Xeon), summing to 2.3 h.", "Together these used 113 vCPU-hours."]}}